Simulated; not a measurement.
{"step": "CH3CH(CH3)N* → CH3C(CH3)N* + H*", "face": "Ni(111)", "about": "Part of a network of reactions for the thermal atomic layer deposition of Ni on itself. The slab was cut from the crystal at rev-vdW-DF2's lattice (a = 3.497 Å), and is 6.1 Å thick, with its lowest 50% of atoms held. It's a magnet in rev-vdW-DF2, with up to 0.7 μB on an atom, and the learned potentials that proposed its structures take no spin. In rev-vdW-DF2's tests of this slab with Cl, CO and an adatom, a finer k-mesh than the energies' moved an energy of adsorption by up to 0.01 eV (0.8%), a wider cell (where the site was the same) by 0.007 eV (0.4%), and more held layers by 0.01 eV (0.6%), where the percentages are of those energies' mean size. r²SCAN+rVV10 makes the clean slab a stronger magnet than rev-vdW-DF2 does (0.81 μB an atom against 0.65), and can stand apart on it: counted from CH₄ and H₂, it puts a C atom 0.48 eV higher, against at most 0.13 on the pure metals without spin.", "method": "Plane-wave PAW DFT in our DFT code. rev-vdW-DF2 made the structures and vibrations, from starts that learned potentials proposed, and r²SCAN+rVV10, optB88-vdW and RPBE are single points on those structures. optB88-vdW is close kin to rev-vdW-DF2, so their agreement shows little, and RPBE has no dispersion, so it binds large fragments too weakly. A star marks what is adsorbed. Each fragment is alone in its cell on a clean face, where a film that grows is crowded and rough. Energies are electronic, with no zero-point energy unless they say so. The slab is Ni64, with its lowest 32 atoms held, in a cell of 0.85 nm² by 22.5 Å, with a dipole correction. Its k-mesh is 2×2 shifted for structures and 3×3 shifted for energies, which are extrapolated from a Gaussian smearing of 0.2 eV. Each energy had a search for lower electronic states. rev-vdW-DF2's also tested for a magnet, and the other methods have spin only where it found one. Wavenumbers are with the slab held still, so by the reduced mass the stretch of a bond to one of its atoms is too low, by up to about half where that atom is much the lighter. Reactants and products are each at their lowest found, and apart, from runs that aren't among those timed here. Atoms count as bonded within 1.22 times the sum of their covalent radii plus 0.1 Å, and hollows of different stacking aren't told apart.", "search": "The learned potential PET-MAD began 18 scans and 40 guesses with the bonds half made, and refined the lowest, which it also tried at 24 other places. Another learned potential climbed from 32 copies of the lowest tops. DFT tried 2 of the lowest paths, and a lower one may exist. Moves between sites and conformers are taken to be faster than the step. One calculator jumped between all these structures, which is the likely cause of any warning on its trajectory's energy.", "known_errors": ["Against 15 barriers of small molecules on Ru, Rh, Ir and NiAl, derived from measurements (three are those of functionals that match molecular beams, one of them RPBE), the mean absolute error was 0.41 eV (46% of the mean size) in rev-vdW-DF2, 0.50 (55%) in r²SCAN+rVV10, 0.35 (39%) in optB88-vdW and 0.16 (18%) in RPBE. On average rev-vdW-DF2 put the 7 from the gas 0.56 eV (77%) too low, the 5 splittings on the surface 0.29 eV (31%) too low and the 3 recombinations 0.28 eV (22%) too high. In rev-vdW-DF2, 29 differences between them of over 0.2 eV (0.87 on average) were 58% off, and 86% had the right sign. So rev-vdW-DF2 missed our pass mark (0.2 eV and 25%, with differences under 50% off and 85% right in sign). RPBE met it. Trends between faces are barely tested. No measured case had a halogen, a precursor or a large ligand, or was on Mo or a silicide.", "A random 162 steps were searched again on PET-MAD alone, about three times as hard and from another seed. In rev-vdW-DF2 its top was over 0.1 eV lower (about 14% of a typical barrier) in 24, and that much higher in 11. Only 10 of the lower ones were converged saddles that lead to the products, and those were at most 0.5 eV lower.", "As a test of the program alone, VASP made r²SCAN+rVV10 single points on the same structures for 1099 steps of smaller fragments without spin. Its barriers differed from our DFT code's by a mean 0.004 eV (0.6% of their mean size), and by at most 0.03."], "outcome": "The top is a saddle that was converged on DFT's forces, with a negative curvature along its mode. DFT relaxations from its two sides gave the structures before and after it. Those could stop at 0.05 eV/Å, so either may be a shelf and no true minimum.", "top_above_the_reactants_eV": {"rev-vdW-DF2": 0.75, "r²SCAN+rVV10": 0.64, "optB88-vdW": 0.84, "RPBE": 0.95, "range": "0.31 eV, 39% of their mean size (0.20 eV without RPBE)"}, "reaction_energy_eV": {"rev-vdW-DF2": -0.07, "r²SCAN+rVV10": -0.18, "optB88-vdW": -0.01, "RPBE": 0.09, "range": "0.27 eV, of values near zero (0.17 eV without RPBE)", "signs": "differ, but only by RPBE's"}, "rates": {"about": "By transition-state theory, at kT/h over the highest in free energy of the top and the two sides, with no tunnelling, diffusion or count of equivalent paths. Where two fragments meet, a constant is per site, and is to be multiplied by both coverages. The adsorbate's atoms vibrate harmonically on a rigid slab, with imaginary modes and those under 50 cm⁻¹ raised to that, which understates the entropy of what is loosely bound.", "°C": [200, 300, 400], "forward": {"rev-vdW-DF2_zero_point_change_to_the_top_eV": -0.18, "rev-vdW-DF2_prefactor_over_the_top_at_300_°C_per_s": "6.7e+12", "log10_rate_constant_per_s": {"rev-vdW-DF2": [6.7, 7.8, 8.7], "r²SCAN+rVV10": [7.8, 8.8, 9.4], "optB88-vdW": [5.7, 7.0, 8.0], "RPBE": [4.6, 6.1, 7.2], "range": [3.2, 2.7, 2.2], "range_without_RPBE": [2.1, 1.8, 1.4]}}, "backward": {"rev-vdW-DF2_zero_point_change_to_the_top_eV": -0.02, "rev-vdW-DF2_prefactor_over_the_top_at_300_°C_per_s": "3.6e+12", "log10_rate_constant_per_s": {"rev-vdW-DF2": [4.0, 5.5, 6.6], "r²SCAN+rVV10": [3.9, 5.5, 6.5], "optB88-vdW": [3.6, 5.2, 6.3], "RPBE": [3.6, 5.2, 6.3], "range": [0.4, 0.3, 0.3], "range_without_RPBE": [0.4, 0.3, 0.3]}}}, "in_rev-vdW-DF2": {"apart": {"CH3CH(CH3)N*": "N to 3 Ni", "CH3C(CH3)N*": "C to 1 Ni; N to 3 Ni", "H*": "H to 3 Ni"}, "along_the_path": {"before": {"eV_against_the_top_on_the_structures_mesh": -0.7, "parting_C5–H6_Å": 1.11, "bonded": "N to 3 Ni"}, "top": {"eV_against_the_top_on_the_structures_mesh": 0.0, "parting_C5–H6_Å": 1.51, "bonded": "C to 1 Ni; H to 1 Ni; N to 3 Ni"}, "after": {"eV_against_the_top_on_the_structures_mesh": -0.78, "parting_C5–H6_Å": 2.95, "bonded": "H to 3 Ni; N to 3 Ni"}}, "at_the_top": {"bonds_to_the_slab_Å": {"C5–Ni(s)": [2.16], "H6–Ni(s)": [1.56], "N11–Ni(s)": [1.83, 1.83, 1.93]}, "own_bonds_Å": {"C1–C5": 1.52, "C5–C7": 1.52, "C5–N11": 1.39}, "bader_charge_e": -0.55, "bader_charges_e": {"C1": 0.03, "C5": 0.37, "C7": 0.03, "N11": -1.02}, "work_function_eV": {"clean": 5.33, "with_it": 4.35}, "d_band_centre_of_the_bonded_atoms_when_clean_eV": -1.46, "moment_of_the_cell_μB": {"clean": 41.45, "with_it": 40.45}, "largest_move_of_a_slab_atom_Å": 0.14, "wavenumbers_cm-1": "890i 88 120 125 175 209 256 278 370 430 523 574 638 822 913 971 1020 1056 1169 1239 1340 1357 1399 1409 1420 1426 1705 2912 2914 2977 2978 3017 3021", "structure_Å": "C1 0.00 0.00 3.02; H2 0.75 -0.37 3.74; H3 -0.82 0.48 3.58; H4 0.48 0.75 2.38; C5 -0.52 -1.17 2.20; H6 -1.67 -0.51 1.50; C7 -1.27 -2.21 3.02; H8 -2.10 -1.74 3.58; H9 -1.68 -3.00 2.38; H10 -0.57 -2.67 3.74; N11 0.34 -1.67 1.22; Ni(s) -1.04 -0.87 0.13; Ni(s) 0.27 -3.10 0.09; Ni(s) 1.55 -0.89 0.09"}}, "run_times": ["a search for a fragment's poses with the learned potential PET-MAD (75 atoms): 652 s on 16 vCPUs (Intel Xeon).", "a search for a step's saddles with the learned potential PET-MAD (75 atoms): 1,098 s on 16 vCPUs (Intel Xeon).", "rev-vdW-DF2 search for a saddle and its ends in our DFT code, with the learned potential PET-MAD choosing the steps (75 atoms): 880 s on 16 vCPUs (AMD EPYC).", "rev-vdW-DF2 relaxation of a slab in our DFT code (64 atoms): 78 s on 16 vCPUs (AMD EPYC).", "rev-vdW-DF2 single point on a slab in our DFT code, with a search for lower electronic states, 3 runs (64 to 75 atoms): 126 to 168 s each on 16 vCPUs (AMD EPYC, Intel Xeon).", "r²SCAN+rVV10 single point on a slab in our DFT code, with a search for lower electronic states, 2 runs (64 to 75 atoms): 550 s each on 16 vCPUs (AMD EPYC, Intel Xeon).", "optB88-vdW single point on a slab in our DFT code, with a search for lower electronic states, 2 runs (64 to 75 atoms): 158 to 529 s each on 16 vCPUs (AMD EPYC, Intel Xeon).", "RPBE single point on a slab in our DFT code, with a search for lower electronic states, 2 runs (64 to 75 atoms): 181 to 316 s each on 16 vCPUs (Intel Xeon).", "searches for saddles and their ends with a learned potential, and not DFT (75 atoms): 18 s on one shared H100.", "rev-vdW-DF2 force constants of an adsorbate by finite differences in our DFT code, 2 runs (75 atoms): 616 to 947 s each on 16 vCPUs (AMD EPYC)."]}